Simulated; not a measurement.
{"formula": "Na2Gd2Ti3O10", "space_group": "I4/mmm", "property": "altermagnetism and spin splitting", "method": {"name": "r²SCAN", "program": "dft", "known_error": "Its classing of a given order agreed with a second analysis for all 137 antiferromagnets in our tests, so it is as sure as the calculated order and structure."}, "notes": ["In the calculated order, spins are opposed in all of the Gd–Gd pairs at 3.80 Å and in none at 4.28 Å. The real crystal's pattern can be another.", "The remaining notes are on the crystal's structure and ground state.", "The gap in r²SCAN is typically 20 to 30% too narrow, by our tests.", "r²SCAN can choose the wrong magnetic order, or give one to a crystal that really has none."], "structure": {"cell": {"a": 3.796, "c": 28.355}, "sites": [["Na", "4e", 0, 0, 0.2878], ["Gd", "4e", 0, 0, 0.4245], ["Ti", "2a", 0, 0, 0], ["Ti", "4e", 0, 0, 0.146], ["O", "4c", 0, 0.5, 0], ["O", "4e", 0, 0, 0.0675], ["O", "4e", 0, 0, 0.2077], ["O", "8g", 0, 0.5, 0.1306]], "relaxed_in": "r²SCAN", "starting_structure": "a calculated one from the Materials Project"}, "values": {"is_altermagnet": false, "largest_spin_moment_within_a_sphere_μB": 6.91}, "ground_state": {"method": "r²SCAN", "program": "dft", "energy_above_hull_meV_per_atom": 77, "magnetic_order": "antiferromagnetic"}, "notes_on_the_results": {"notes": ["It isn't an altermagnet, since a translation takes one spin's atoms to the other's, which makes the two spins' bands the same at every k-point. None of the orders that were searched is one."]}}